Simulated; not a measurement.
{"formula": "Ca2MnAs2", "space_group": "Cmc2_1", "property": "infrared spectrum", "method": {"name": "r²SCAN, from the harmonic vibrations at Γ and the Born charges, with those charges from Berry phases, and with the electronic permittivity in PBEsol+U (U = 3.9 eV on Mn)", "program": "dft", "known_error": "In our tests of r²SCAN on 200 measured infrared and Raman lines of 41 crystals, half of the frequencies were within 1.6% and nine in ten within 7%, soft ones worst, but no intensity was compared with a measurement; none of those tests was on a magnet."}, "notes": ["By symmetry, the optical modes are 5A2, seen in Raman spectra alone; and 9A1 + 4B1 + 9B2, seen in both Raman and infrared spectra.", "Only a few kinds of bond are examined in naming a mode's motion, so it may also stretch others.", "The magnetic order has less symmetry than the atoms, and the modes are averaged over its domains, so any splitting that it causes is left out.", "The lines are at their harmonic, transverse frequencies. Stability away from Γ wasn't calculated. Intensities are areas, averaged over directions and for a mole of the formula as it's written. A relative one has the largest as 100, and is null where symmetry forbids the line. Brackets give the direction of the field that is absorbed. Only the main shares of the kinetic energy are given.", "The remaining notes are on the crystal's structure and ground state.", "r²SCAN can choose the wrong magnetic order, or give one to a crystal that really has none."], "caution": "Some of these results are doubtful; see the notes after them.", "values": {"infrared_active_lines": 22, "strongest_line_cm-1": 199, "its_intensity_km_per_mol": 401, "total_intensity_km_per_mol": 1568, "highest_polar_longitudinal_frequency_cm-1": 264, "lines": [{"frequency_cm-1": 90, "symmetry": "A1 (∥ c)", "relative_intensity": 2, "raman_active": true, "kinetic_energy": "As 67%, Ca 17%, Mn 16%"}, {"frequency_cm-1": 96, "symmetry": "A2", "relative_intensity": null, "raman_active": true, "kinetic_energy": "As 54%, Mn 26%, Ca 20%"}, {"frequency_cm-1": 101, "symmetry": "B2 (∥ b)", "relative_intensity": 2, "raman_active": true, "kinetic_energy": "As 58%, Mn 24%, Ca 18%"}, {"frequency_cm-1": 113, "symmetry": "A1 (∥ c)", "relative_intensity": 0, "raman_active": true, "kinetic_energy": "As 64%, Mn 19%, Ca 17%"}, {"frequency_cm-1": 117, "symmetry": "B1 (∥ a)", "relative_intensity": 2, "raman_active": true, "kinetic_energy": "As 61%, Ca 35%"}, {"frequency_cm-1": 125, "symmetry": "A2", "relative_intensity": null, "raman_active": true, "kinetic_energy": "As 68%, Ca 23%"}, {"frequency_cm-1": 127, "symmetry": "A1 (∥ c)", "relative_intensity": 1, "raman_active": true, "kinetic_energy": "Ca 68%, Mn 29%"}, {"frequency_cm-1": 135, "symmetry": "B2 (∥ b)", "relative_intensity": 0, "raman_active": true, "kinetic_energy": "Mn 38%, As 35%, Ca 27%"}, {"frequency_cm-1": 138, "symmetry": "B2 (∥ b)", "relative_intensity": 1, "raman_active": true, "kinetic_energy": "As 46%, Mn 30%, Ca 24%"}, {"frequency_cm-1": 141, "symmetry": "A1 (∥ c)", "relative_intensity": 3, "raman_active": true, "kinetic_energy": "As 47%, Ca 28%, Mn 26%"}, {"frequency_cm-1": 147, "symmetry": "B1 (∥ a)", "relative_intensity": 6, "raman_active": true, "kinetic_energy": "Ca 62%, Mn 21%, As 17%"}, {"frequency_cm-1": 152, "symmetry": "A2", "relative_intensity": null, "raman_active": true, "kinetic_energy": "Ca 57%, As 34%"}, {"frequency_cm-1": 155, "symmetry": "B2 (∥ b)", "relative_intensity": 40, "raman_active": true, "kinetic_energy": "Ca 51%, As 46%"}, {"frequency_cm-1": 163, "symmetry": "A1 (∥ c)", "relative_intensity": 6, "raman_active": true, "kinetic_energy": "As 64%, Mn 25%", "motion": "stretches Mn–As"}, {"frequency_cm-1": 173, "symmetry": "A2", "relative_intensity": null, "raman_active": true, "kinetic_energy": "Ca 95%"}, {"frequency_cm-1": 174, "symmetry": "B2 (∥ b)", "relative_intensity": 0, "raman_active": true, "kinetic_energy": "As 90%"}, {"frequency_cm-1": 183, "symmetry": "A1 (∥ c)", "relative_intensity": 24, "raman_active": true, "kinetic_energy": "Ca 54%, As 26%, Mn 20%"}, {"frequency_cm-1": 191, "symmetry": "A1 (∥ c)", "relative_intensity": 38, "raman_active": true, "kinetic_energy": "Ca 74%, As 24%"}, {"frequency_cm-1": 192, "symmetry": "B2 (∥ b)", "relative_intensity": 84, "raman_active": true, "kinetic_energy": "As 40%, Ca 39%, Mn 20%", "motion": "stretches Mn–As"}, {"frequency_cm-1": 196, "symmetry": "A1 (∥ c)", "relative_intensity": 46, "raman_active": true, "kinetic_energy": "Ca 59%, As 35%"}, {"frequency_cm-1": 199, "symmetry": "B1 (∥ a)", "relative_intensity": 100, "raman_active": true, "kinetic_energy": "Ca 67%, As 33%"}, {"frequency_cm-1": 216, "symmetry": "B2 (∥ b)", "relative_intensity": 0, "raman_active": true, "kinetic_energy": "Mn 48%, Ca 36%, As 17%", "motion": "stretches Mn–As"}, {"frequency_cm-1": 220, "symmetry": "B2 (∥ b)", "relative_intensity": 0, "raman_active": true, "kinetic_energy": "Ca 89%"}, {"frequency_cm-1": 237, "symmetry": "A1 (∥ c)", "relative_intensity": 4, "raman_active": true, "kinetic_energy": "Ca 44%, Mn 37%, As 19%"}, {"frequency_cm-1": 240, "symmetry": "A2", "relative_intensity": null, "raman_active": true, "kinetic_energy": "Mn 57%, As 39%", "motion": "stretches Mn–As"}, {"frequency_cm-1": 240, "symmetry": "B1 (∥ a)", "relative_intensity": 29, "raman_active": true, "kinetic_energy": "Mn 56%, As 36%", "motion": "stretches Mn–As"}, {"frequency_cm-1": 250, "symmetry": "B2 (∥ b)", "relative_intensity": 3, "raman_active": true, "kinetic_energy": "Ca 86%"}]}, "structure": {"cell": {"a": 4.225, "b": 15.911, "c": 7.267}, "sites": [["Ca", "4a", 0, 0.0343, 0], ["Ca", "4a", 0, 0.2038, 0.3388], ["Mn", "4a", 0, 0.4058, 0.1506], ["As", "4a", 0, 0.1717, 0.7393], ["As", "4a", 0, 0.4387, 0.7953]], "relaxed_in": "r²SCAN", "starting_structure": "a calculated one from the Alexandria database"}, "ground_state": {"method": "r²SCAN", "program": "dft", "energy_above_hull_meV_per_atom": 0, "magnetic_order": "antiferromagnetic"}, "notes_on_the_results": {"notes": ["Those differ slightly, which adds to the error of any difference between the runs, and can by itself fail a check.", "HSE06 gave no electronic permittivity. The response to a field didn't converge with the k-points of our usual mesh, and no finer one was run. So PBEsol stood in for HSE06, with a U of 3.9 eV on Mn. In our tests PBEsol+U's value was 8 to 34% above HSE06's in seven magnets, and 81% in one with a narrow gap, so it doesn't compare well with another crystal's in HSE06.", "The second strongest line, at 192 cm⁻¹, is 84% as strong as the strongest, so a small error could make them change places.", "The Born charges, as means over directions and each element's atoms, are 2.22 for Ca, 1.42 for Mn and −2.93 for As. A line's dipole needn't follow from the mean Born charges, since their principal values run from 1.36 to 3.30 for Ca and from −3.58 to −2.41 for As.", "The remaining notes are on the crystal's structure and ground state.", "Without a U, the gap in r²SCAN of a compound with moments on an open d shell can be several times too narrow."]}, "run_times": {"this_property": ["r²SCAN finite-difference Γ-point phonons with their ground state (20 atoms, 36 k-points, spin-polarised): 8.2 min on 16 vCPUs (AMD EPYC).", "r²SCAN single point with Berry-phase polarisation, 31 runs (20 atoms, 4×4×4 k-mesh, spin-polarised): 24 s to 1.8 min each on 16 vCPUs, summing to 24 min.", "HSE06 single point (20 atoms, 12 k-points, spin-polarised): 59 s on 16 vCPUs (AMD EPYC).", "HSE06 DFPT permittivity and Born charges with their ground state (20 atoms, 12 k-points, spin-polarised): 39 min on 32 vCPUs (AMD EPYC).", "PBEsol+U single point (20 atoms, 24 k-points, spin-polarised): 35 s on 4 vCPUs (AMD EPYC).", "PBEsol+U single point (20 atoms, 90 k-points, spin-polarised): 25 s on 16 vCPUs (AMD EPYC).", "PBEsol+U single point with band energies, 3 runs (20 atoms, 90 k-points, spin-polarised): from 32 s (bands at 21 k-points) to 76 s (bands at 76 k-points) on 16 vCPUs, summing to 2.6 min.", "PBEsol+U DFPT permittivity and Born charges with their ground state (20 atoms, 12 k-points, spin-polarised): 2.9 min on 16 vCPUs (AMD EPYC).", "PBEsol+U DFPT permittivity and Born charges with their ground state (20 atoms, 54 k-points, further k-points of its own for the field's response, spin-polarised): 2.3 min on 16 vCPUs (AMD EPYC).", "Together these used 32 vCPU-hours."]}}